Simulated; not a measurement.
{"formula": "CrWO4", "space_group": "Pc", "property": "refractive index and optical absorption", "method": {"name": "r²SCAN+U by independent particles, moved to HSE06's gap, without excitons, local fields, phonons or spin–orbit coupling", "program": "dft", "known_error": "We have no test on magnets, and in our tests on 54 other crystals with direct gaps over 1.2 eV, it missed the refractive index measured below the gap by 3% on average."}, "notes": ["In a magnet one shift for all transitions is crude, and those within an ion's own shell, which colour many such crystals, are missing. If p, d or f levels of W form a band edge, spin–orbit coupling mixes them, which can brighten a weak or forbidden transition, though not one that parity forbids, and can shrink the spread between polarisations.", "Spin–orbit coupling, which is left out, may change the gap and this spectrum.", "The onsets share the error of HSE06's gap. In our tests on 44 magnetic insulators of 3d metals, HSE06 missed the measured gap, mostly an edge of absorption, by 0.7 eV on average, and was usually too wide.", "Coordinates of k are in the reciprocal axes of the conventional cell.", "The remaining notes are on the crystal's structure and ground state.", "The gap in r²SCAN+U may be too narrow, but a U on Mo or W can also open a gap in a crystal that is really a metal.", "The magnetic orders were compared without spin–orbit coupling, which is strong on W, and can change which is lowest.", "r²SCAN+U can choose the wrong magnetic order, or give one to a crystal that really has none.", "With a U, an order of the d orbitals can distort a crystal far more than it really does."], "caution": "Some of these results are doubtful; see the notes after them.", "structure": {"cell": {"a": 4.561, "b": 5.525, "c": 5.056, "beta": 90.84}, "sites": [["Cr", "2a", 0, 0.1465, 0], ["W", "2a", 0.4986, 0.3367, 0.5098], ["O", "2a", 0.2241, 0.1181, 0.3355], ["O", "2a", 0.2654, 0.3849, 0.8318], ["O", "2a", 0.7191, 0.38, 0.1716], ["O", "2a", 0.767, 0.1234, 0.6585]], "relaxed_in": "r²SCAN+U (U = 1 eV on Cr and 3 eV on W)", "starting_structure": "a calculated one from the Open Quantum Materials Database"}, "values": {"refractive_index_at_long_wavelengths": 2.8, "electronic_permittivity": 7.82, "refractive_index_at_589_nm": 2.51, "refractive_index_at_589_nm_by_polarisation": {"along b": 2.31, "at 19° from c": 2.45, "at 19° from a": 2.77}, "birefringence_at_long_wavelengths": 0.089, "birefringence_at_589_nm": 0.459, "abbe_number": null, "onset_of_direct_absorption_at_1_per_μm_eV": 1.04, "onset_above_band_gap_eV": 0.33, "onset_of_direct_absorption_at_10_per_μm_eV": 1.36, "direct_absorption_at_589_nm_per_μm": 6.5, "efficiency_of_an_ideal_solar_cell_0.5_μm_thick_by_direct_absorption_percent": 18.8}, "ground_state": {"method": "r²SCAN+U", "program": "dft", "energy_above_hull_meV_per_atom": 47, "magnetic_order": "ferromagnetic", "kind_of_order_is_decided_in_this_method": false}, "notes_on_the_results": {"notes": ["Every transition is moved up by 0.01 eV, which makes the least direct gap 0.81 eV, as in HSE06. The band gap in HSE06 is 0.70 eV, and without phonons nothing is absorbed between the two.", "The transition across r²SCAN+U's least direct gap, at a point near k = (0.26, 0, −0.25), is weak: its Kane energy 2|p|²/m is 0.05 eV, as a mean over polarisations. No transition at that point up to 3.0 eV higher has a mean Kane energy of 1 eV.", "Some polarisation reaches 1 per μm at 0.89 eV, and at 1.15 eV all of them do, a spread of 0.26 eV. The first polarisation lies along b and the last at 31° from c, 90° apart.", "Up to 8 eV, the mean ε₂, smoothed by 0.1 eV, has peaks of 6.6 at 1.5 eV, 3.2 at 3.3 eV and 6.4 at 6.1 eV.", "Light of 589 nm lies above the direct gap, so the index there is the real part of a complex one, which we haven't tested and which can change fast with the wavelength. The mean index rises by 0.3381 from 656 to 486 nm, for an Abbe number of 4.5, which doesn't count, since the crystal absorbs at or near those wavelengths.", "Sunlight (AM1.5G) offers 60.6 mA/cm² above the band gap of 0.70 eV, of which a film 500 nm thick on a mirror, with no reflection at its front, absorbs 48.6 by direct transitions. With only the radiative loss of a perfect absorber with that gap, a film's efficiency would be 18.8%.", "HSE06 can hold up moments and open a false gap in a compound of a 4d or 5d metal that is really a metal, as many ruthenates and molybdates are.", "The remaining notes are on the crystal's structure and ground state.", "The crystal's structure is within 0.1 Å of space group P2/c.", "The crystal's relaxation began in space group P2/c with 12 atoms in the primitive cell, and didn't keep that symmetry.", "The crystal lies 47 meV per atom above another structure of this formula, one from the Materials Project in space group Cmmm.", "The magnetic order is undecided, since the lowest states are too close to rank with confidence.", "The gap depends on the order: in r²SCAN+U and on the same k-points, another state, with opposed spins and no net moment, has a gap that is 0.67 eV wider.", "A U works against bonds between atoms of Mo or W, and favours moments in their place. In this crystal, atoms of Mo or W have moments, and their polyhedra share edges or faces. Not all such neighbours really bond. But if these do, their moments, their couplings and the gap may be false, and a form with shorter bonds may be more stable. An oxide may also seem much more stable than it is: of 36 with such moments, the U lowered the energy above the hull in 28, and by over 100 meV per atom in 11."]}, "run_times": {"this_property": ["HSE06 single point with band energies, 2 runs (12 atoms, 54 k-points, bands at 10 k-points, spin-polarised): 27 to 52 s each on 16 vCPUs.", "PBEsol+U single point, 6 runs (12 atoms, 24 k-points, spin-polarised): 11 to 15 s each on 4 vCPUs (Intel Xeon), summing to 84 s.", "PBEsol+U search for the lowest filling of the orbitals (12 atoms, 24 k-points, spin-polarised, light settings): 63 s on 4 vCPUs (Intel Xeon).", "r²SCAN+U single point with independent-particle optics (12 atoms, 336 k-points, 168-point k-mesh for the optics, 107 bands, k·p interpolation between the k-points, spin-polarised): 41 s on 16 vCPUs (AMD EPYC).", "r²SCAN+U single point with independent-particle optics (12 atoms, 336 k-points, 1 k-point for the optics, 36 empty bands, spin-polarised): 63 s on 16 vCPUs (Intel Xeon).", "Together these used 59 vCPU-minutes."]}}